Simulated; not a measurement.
{"formula": "RbCoC4O4", "space_group": "C2/c", "property": "orbital make-up of the electronic states", "method": {"name": "r²SCAN, with Löwdin's projections of the states", "program": "our DFT code", "known_error": "In our tests on 61 crystals, our DFT code and VASP agreed within 0.05 eV on a centre and 1 point on a share nine times in ten, but another choice of orbitals often changes a share by 10 to 60% of itself, and typically moves a centre by 0.1 eV, or by 0.3 for an early metal's d and 0.7 for a metal's p."}, "notes": ["Our DFT code projects the states on free atoms' orbitals, made orthogonal by Löwdin's method, and our own script averages over energy, so counts and shares are approximate.", "A shell's centre is the mean energy of the middle 80% of its filled states, over all its element's atoms, and its marks are the means around their 10% and 90% points. Its count includes its share of the bonds, so a formally empty shell has one too.", "What a shell has below the lowest energy that is counted, as in the 2s bands of N, O and F, is left out, so its count can be short.", "Energies are from the valence-band top, and states are counted down to −12 eV, or −17 for Rb 4p. A shell may have gaps between its marks, so its centre is a mean and needn't be a level. Weight in a distant band can pull a mark far out, and the centre too.", "The shares of the highest filled and the lowest empty state are means over any states that are degenerate with them. Those within 0.3 eV can differ, since a flatter band nearby can outweigh that state.", "The rest of the states lies in shells that aren't named, such as most elements' outer s, or in no orbital, as between the atoms. Most metals' empty p shells aren't projected on, so their neighbours' counts and shares take in part of that weight.", "These states are calculated without spin–orbit coupling, which would split Rb 4p.", "The remaining notes are on the crystal's structure and ground state.", "The gap in r²SCAN is typically 20 to 30% too narrow, by our tests."], "structure": {"cell": {"a": 22.287, "b": 5.852, "c": 14.389, "beta": 125.71}, "sites": [["Rb", "8f", 0.1721, 0.045, 0.0607], ["Co", "8f", 0.1243, 0.2909, 0.2626], ["C", "8f", 0.0393, 0.1674, 0.1566], ["C", "8f", 0.1081, 0.4573, 0.3465], ["C", "8f", 0.1518, 0.4851, 0.2033], ["C", "8f", 0.1863, 0.0722, 0.3421], ["O", "8f", 0.0176, 0.0887, 0.4122], ["O", "8f", 0.0969, 0.4276, 0.9001], ["O", "8f", 0.1711, 0.3782, 0.6672], ["O", "8f", 0.2261, 0.077, 0.8976]], "relaxed_in": "r²SCAN", "starting_structure": "a measured one from the Crystallography Open Database"}, "values": {"filled_shells": {"Rb 4p": {"electrons_per_atom": 6.0, "centre_eV": -10.29, "lower_mark_eV": -10.4, "upper_mark_eV": -9.4}, "Co 3d": {"electrons_per_atom": 7.8, "centre_eV": -1.65, "lower_mark_eV": -5.6, "upper_mark_eV": -0.1}, "C 2p": {"electrons_per_atom": 2.3, "centre_eV": -5.29, "lower_mark_eV": -6.9, "upper_mark_eV": -0.8}, "O 2p": {"electrons_per_atom": 4.5, "centre_eV": -6.11, "lower_mark_eV": -8.9, "upper_mark_eV": -3.1}}, "shares_within_0.3_eV_of_the_valence_band_top_percent": {"Co 3d": 47, "C 2p": 21, "O 2p": 18, "the rest": 14}, "shares_within_0.3_eV_of_the_conduction_band_bottom_percent": {"C 2p": 53, "O 2p": 20, "Co 3d": 16, "the rest": 11}, "shares_of_the_highest_filled_state_percent": {"Co 3d": 46, "C 2p": 21, "O 2p": 18, "the rest": 14}, "shares_of_the_lowest_empty_state_percent": {"C 2p": 54, "O 2p": 20, "Co 3d": 14, "the rest": 12}}, "ground_state": {"method": "r²SCAN", "program": "our DFT code", "energy_above_hull_meV_per_atom": 257, "magnetic_order": "none"}, "notes_on_the_results": {"notes": ["The highest energy at which Rb 4p holds most of the states is −10.17 eV, and the next band begins 0.50 eV above that."]}, "run_times": {"this_property": ["Our DFT code, r²SCAN single point with density of states (40 atoms, 5×5×5 k-mesh, 10×10×10 k-mesh for the density of states): 5.5 min on 16 vCPUs (AMD EPYC)."]}}